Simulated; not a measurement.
{"formula": "La2Rh3CuAs4", "space_group": "P-4m2", "property": "relaxed structure and formation energy", "method": {"name": "r²SCAN", "program": "dft", "known_error": "On compounds other than oxides and halides in our tests, it missed measured formation enthalpies by 0.06 eV per atom and volumes by 1.6% on average. Its competing phases and elements may have used any of our builds. Put on one zero, their energies agreed within 0.13 meV per atom in nine of ten, but about one magnetic run in fifty ended in another state."}, "notes": ["A learned potential took the relaxation's first steps, and DFT finished it. No distortion of lower symmetry was looked for, except any that an order of spins or orbitals brings, so the crystal may be unstable against one.", "The hull is built from a list of measured and predicted phases of these elements, in the same method. Most of those were relaxed by a learned potential and then loosely by DFT, which in a few left the potential's cell as it was.", "In our tests the cohesive energies of 22 transition metals missed by 0.4 eV per atom on average, and a compound carries its elements' errors in proportion.", "The states at the Fermi level are averaged over about 0.1 eV.", "A label such as Rh1 counts that element's sites, in the structure's order.", "The formation energy is relative to double hcp La, fcc Rh, fcc Cu and black As (not its usual form).", "Our list of phases has no other structure of this formula, so none was compared."], "structure": {"cell": {"a": 4.367, "c": 9.778}, "sites": [["La", "2g", 0, 0.5, 0.2514], ["Rh", "1a", 0, 0, 0], ["Rh", "2g", 0, 0.5, 0.6147], ["Cu", "1b", 0.5, 0.5, 0], ["As", "1c", 0.5, 0.5, 0.5], ["As", "1d", 0, 0, 0.5], ["As", "2g", 0, 0.5, 0.8686]], "relaxed_in": "r²SCAN", "before_relaxation": {"source": "a calculated one from the Alexandria database", "space_group": "P-4m2", "cell": {"a": 4.379, "c": 9.902}, "sites": [["La", "2g", 0, 0.5, 0.2505], ["Rh", "1a", 0, 0, 0], ["Rh", "2g", 0, 0.5, 0.6178], ["Cu", "1b", 0.5, 0.5, 0], ["As", "1c", 0.5, 0.5, 0.5], ["As", "1d", 0, 0, 0.5], ["As", "2g", 0, 0.5, 0.8681]]}}, "values": {"formation_energy_eV_per_atom": -0.986, "energy_above_hull_meV_per_atom": 26, "cohesive_energy_eV_per_atom": 4.94, "band_gap_eV": 0.0, "states_at_fermi_level_per_eV_per_atom": 0.42, "unenhanced_sommerfeld_coefficient_mJ_per_K2_per_mol_of_atoms": 1.0, "density_g_per_cm3": 8.46, "volume_Å3_per_atom": 18.65, "magnetic_order": "none", "dimensions_of_bonding": 3, "is_polar": false, "nearest_neighbours_Å": {"Rh–As": 2.45, "Cu–As": 2.53, "La–As": 3.27}, "neighbours": {"La": "8 As (4 at 3.27 and 4 at 3.30 Å), 7 Rh (2 at 3.29, 4 at 3.35 and 1 at 3.55 Å) and 2 Cu at 3.29 Å [1 more As at 3.74 Å]", "Rh1": "4 As at 2.53 Å, 4 Cu at 3.09 Å and 4 La at 3.29 Å [RhAs₄ tetrahedron, angles 105 to 119°]", "Rh2": "5 As (4 at 2.45 and 1 at 2.48 Å) and 5 La (4 at 3.35 and 1 at 3.55 Å) [distorted RhAs₅ square pyramid]", "Cu": "4 As at 2.53 Å, 4 Rh at 3.09 Å and 4 La at 3.29 Å [CuAs₄ tetrahedron, angles 105 to 119°]", "As1 and As2": "4 Rh at 2.45 Å and 4 La at 3.27 Å", "As3": "3 Rh (1 at 2.48 and 2 at 2.53 Å), 2 Cu at 2.53 Å and 4 La at 3.30 Å"}, "shortest_distances_of_other_pairs_Å": {"Rh–Rh": 3.82}, "lowest_mixture_of_other_formulas": [{"formula": "LaRh2As2", "space_group": "P4/nmm", "share_of_atoms": 0.667, "formation_energy_eV_per_atom": -1.066, "structure_is_from": "the Materials Project"}, {"formula": "LaAs", "space_group": "Fm-3m", "share_of_atoms": 0.133, "formation_energy_eV_per_atom": -1.838, "structure_is_from": "the Materials Project"}, {"formula": "RhAs2", "space_group": "P2_1/c", "share_of_atoms": 0.1, "formation_energy_eV_per_atom": -0.568, "structure_is_from": "the Materials Project"}, {"formula": "Cu", "share_of_atoms": 0.1}], "energy_above_that_mixture_meV_per_atom": 26}, "notes_on_the_results": {"notes": ["Through its 8 As, La shares faces with 4 La and 5 Rh, edges with 4 La, 2 Rh and 2 Cu, and corners with 4 La, 8 Rh and 4 Cu. Through its 4 As, Rh1 shares edges with 4 La and 4 Cu, and corners with 8 La and 8 Rh (Rh–As–Rh 119 to 120°). Through its 5 As, Rh2 shares faces with 5 La, edges with 4 Rh, and corners with 4 La, 6 Rh (Rh–As–Rh 120 to 126°) and 2 Cu. Through its 4 As, Cu shares edges with 4 La and 4 Rh, and corners with 8 La, 4 Rh and 4 Cu (Cu–As–Cu 119°).", "No lower state came from starting with parallel or opposed spins."]}, "run_times": {"relaxation_and_ground_state": ["The learned potential PET-MAD, first guess at the structure, which DFT may not use (10 atoms): 9 s on 4 vCPUs (AMD EPYC).", "r²SCAN single point, 9 runs (10 atoms): from 10 s (192 k-points, light settings) to 26 s (486 k-points) on 4 vCPUs (AMD EPYC), summing to 2.6 min.", "r²SCAN single point, 3 runs (20 atoms, spin-polarised, light settings): from 14 s (100 k-points) to 32 s (128 k-points) on 16 vCPUs (AMD EPYC), summing to 68 s.", "r²SCAN relaxation (10 atoms, 196 k-points, 5 steps): 26 s on 4 vCPUs (AMD EPYC).", "r²SCAN relaxation (10 atoms, 486 k-points, 4 steps): 16 s on 16 vCPUs (AMD EPYC).", "r²SCAN single point with band energies (10 atoms, 256 k-points, bands at 126 k-points): 17 s on 16 vCPUs (AMD EPYC).", "Together these used 40 vCPU-minutes."]}}